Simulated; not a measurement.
{"formula": "NaTiVCl6", "space_group": "C2/c", "property": "relaxed structure and formation energy", "method": {"name": "r²SCAN+U (U = 1.4 eV on Ti and 1 eV on V)", "program": "dft", "known_error": "On oxides and halides with a U in our tests, it missed measured formation enthalpies by 0.03 eV per atom and volumes by 1% on average. Its competing phases and elements may have used any of our builds. Put on one zero, their energies agreed within 0.13 meV per atom in nine of ten, but about one magnetic run in fifty ended in another state."}, "notes": ["A learned potential took the relaxation's first steps, and DFT finished it. No distortion of lower symmetry was looked for, except any that an order of spins or orbitals brings, so the crystal may be unstable against one.", "The hull is built from a list of measured and predicted phases of these elements, in the same method. Most of those were relaxed by a learned potential and then loosely by DFT, which in a few left the potential's cell as it was.", "The energies of the metals with a U, and of O₂, F₂ and Cl₂, each have a shift that is fitted to measured formation enthalpies.", "A label such as Cl1 counts that element's sites, in the structure's order.", "The formation energy is relative to bcc Na, Ti's fitted energy, V's fitted energy and Cl₂'s fitted energy.", "In our tests on five chlorides and bromides, the gap in r²SCAN with a U was up to 1.5 eV too narrow.", "r²SCAN+U can choose the wrong magnetic order, or give one to a crystal that really has none.", "With a U, an order of the d orbitals can distort a crystal far more than it really does."], "caution": "Some of these results are doubtful; see the notes after them.", "structure": {"cell": {"a": 6.367, "b": 10.877, "c": 12.307, "beta": 90.1}, "sites": [["Na", "4a", 0, 0, 0], ["Ti", "4e", 0, 0.334, 0.25], ["V", "4e", 0, 0.6665, 0.25], ["Cl", "8f", 0.1422, 0.4972, 0.3651], ["Cl", "8f", 0.1747, 0.1811, 0.3627], ["Cl", "8f", 0.1816, 0.1758, 0.863]], "relaxed_in": "r²SCAN+U (U = 1.4 eV on Ti and 1 eV on V)", "before_relaxation": {"source": "a calculated one from the Alexandria database", "space_group": "P-31c", "cell": {"a": 6.278, "c": 12.699}, "sites": [["Na", "2b", 0, 0, 0], ["Ti", "2c", "1/3", "2/3", 0.25], ["V", "2d", "2/3", "1/3", 0.25], ["Cl", "12i", 0.0001, 0.3571, 0.1399]]}}, "values": {"formation_energy_eV_per_atom": -1.848, "energy_above_hull_meV_per_atom": 0, "band_gap_eV": 1.24, "gap_is_direct": false, "least_direct_gap_eV": 1.32, "density_g_per_cm3": 2.61, "volume_Å3_per_atom": 23.68, "magnetic_order": "ferromagnetic", "kind_of_order_is_decided_in_this_method": false, "net_moment_μB_per_formula_unit": 4.0, "dimensions_of_bonding": 3, "is_polar": false, "nearest_neighbours_Å": {"Ti–Cl": 2.43, "V–Cl": 2.49, "Na–Cl": 2.8}, "neighbours": {"Na": "6 Cl (2 at 2.80 and 4 at 2.82 Å) [NaCl₆ octahedron]", "Ti": "6 Cl (2 at 2.43, 2 at 2.44 and 2 at 2.46 Å) [TiCl₆ octahedron, angles 85 to 94°]", "V": "6 Cl (4 at 2.49 and 2 at 2.50 Å) [VCl₆ octahedron, angles 83 to 94°]", "Cl1": "1 Ti at 2.44 Å, 1 V at 2.49 Å (Ti–Cl–V 94°) and 1 Na at 2.82 Å", "Cl2": "1 Ti at 2.43 Å, 1 V at 2.50 Å (Ti–Cl–V 96°) and 1 Na at 2.82 Å", "Cl3": "1 Ti at 2.46 Å, 1 V at 2.49 Å (Ti–Cl–V 96°) and 1 Na at 2.80 Å"}, "shortest_distances_of_other_pairs_Å": {"Ti–V": 3.62}, "lowest_mixture_of_other_formulas": [{"formula": "TiCl3", "space_group": "P-1", "share_of_atoms": 0.444, "formation_energy_eV_per_atom": -1.892, "structure_is_from": "the Materials Project"}, {"formula": "VCl2", "space_group": "P-3m1", "share_of_atoms": 0.278, "formation_energy_eV_per_atom": -1.615, "structure_is_from": "the Materials Project"}, {"formula": "Na6VCl8", "space_group": "Fm-3m", "share_of_atoms": 0.278, "formation_energy_eV_per_atom": -1.996, "structure_is_by_analogy": true}], "energy_above_that_mixture_meV_per_atom": -4}, "notes_on_the_results": {"notes": ["The crystal's relaxation began in space group P-31c with 18 atoms in the primitive cell, and didn't keep that symmetry.", "Through its 6 Cl, Na shares corners with 6 Ti and 6 V. Through its 6 Cl, Ti shares edges with 3 V, and corners with 6 Na. Through its 6 Cl, V shares edges with 3 Ti, and corners with 6 Na.", "No other structure of this formula was found to lie lower.", "The magnetic order is undecided, since the lowest states are too close to rank with confidence.", "The gap depends on the order: in r²SCAN+U and on the same k-points, another state, with opposed spins and no net moment, has a gap that is 0.06 eV wider.", "Occupations of the d shells' natural orbitals, out of 1 for each spin, with U = 1.4 eV on Ti and 1 eV on V: Ti, majority 0.99, 0.27, 0.24, 0.11 × 2 and minority 0.22, 0.21, 0.08 × 2, 0.06; V, majority 0.99, 0.98, 0.97, 0.16 × 2 and minority 0.13 × 2, 0.03 × 3.", "The electrons with a U may settle in several states, and this is the lowest that a search found in this cell. The orbitals with a U have less symmetry than the starting structure, and the atoms were free to follow.", "The band gap is indirect, from the zone-boundary point k = (0.5, 0.5, −0.5) to Γ. Both edges of the gap belong to the majority spin. The least direct gap within one spin lies at Γ. Here k is in the reciprocal axes of the conventional cell."]}, "run_times": {"relaxation_and_ground_state": ["The learned potential PET-OMat, first guess at the structure, which DFT may not use (18 atoms): 5 s on 4 vCPUs (AMD EPYC).", "r²SCAN+U single point (18 atoms, 32 k-points, spin-polarised): 38 s on 4 vCPUs (Intel Xeon).", "r²SCAN+U search for the lowest filling of the orbitals, 3 runs (18 atoms, 12 k-points, spin-polarised, light settings): 16 s to 8.1 min each on 4 vCPUs (Intel Xeon), summing to 15 min.", "r²SCAN+U single point, 19 runs (18 atoms): from 10 s (18 k-points, light settings) to 53 s (32 k-points, spin-polarised) on 4 vCPUs (Intel Xeon), summing to 7.6 min.", "r²SCAN+U single point, 18 runs (spin-polarised): from 7 s (36 atoms, 8 k-points, light settings) to 1.9 min (72 atoms, 32 k-points) on 16 vCPUs (Intel Xeon), summing to 5.8 min.", "r²SCAN+U relaxation, 6 runs (18 atoms, spin-polarised): from 12 s (24 k-points, 5 steps) to 37 s (24 k-points, 7 steps) on 16 vCPUs (Intel Xeon), summing to 2.2 min.", "r²SCAN+U single point with band energies, 2 runs (18 atoms, 128 k-points, spin-polarised): 22 s (bands at 47 k-points) and 37 s (bands at 49 k-points) on 16 vCPUs (Intel Xeon).", "Together these used 4.0 vCPU-hours."]}}